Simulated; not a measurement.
{"formula": "Ti4RuIr3", "space_group": "Fmmm", "property": "Bader charges", "method": {"name": "r²SCAN, with Bader's analysis of the density", "program": "our DFT code", "known_error": "In our tests on over 100 crystals, our DFT code's and VASP's mean charges of an element differed by 0.01 e in the median, and by about 0.3 e at most, in perchlorates, where our DFT code's match a calculation with all the electrons."}, "notes": ["Sites are numbered by element in the order of the structure's list, and are given only where an element's atoms differ by 0.05 e or more.", "A Bader charge is not an oxidation state: in a salt it's usually smaller, and in an alloy it also counts how the atoms share the space.", "Our own script averages the atoms' charges, and gives any maximum of the density on a bond between two like atoms of a non-metal or metalloid to those atoms.", "Electrons between the atoms, as in an electride, count as an atom's unless the density has a maximum there.", "The values leave out spin–orbit coupling."], "structure": {"cell": {"a": 5.95, "b": 6.672, "c": 11.907}, "sites": [["Ti", "16j", 0.25, 0.25, 0.1241], ["Ru", "4a", 0, 0, 0], ["Ir", "4b", 0, 0, 0.5], ["Ir", "8i", 0, 0, 0.2506]], "relaxed_in": "r²SCAN", "starting_structure": "a calculated one from the Alexandria database"}, "values": {"mean_charges_e": {"Ti": 1.52, "Ru": -1.11, "Ir": -1.66}, "charges_of_unlike_sites_e": {"Ir1": -1.77, "Ir2": -1.61}, "mean_basin_volumes_Å3": {"Ti": 8.9, "Ru": 18.7, "Ir": 21.2}}, "ground_state": {"method": "r²SCAN", "program": "our DFT code", "energy_above_hull_meV_per_atom": 46, "magnetic_order": "none"}, "run_times": {"this_property": ["Our DFT code, r²SCAN single point with Bader charges (8 atoms, 720 k-points): 40 s on 4 vCPUs (AMD EPYC)."]}}